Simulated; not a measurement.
{"formula": "Co2P5O16", "space_group": "P2/c", "property": "orbital make-up of the electronic states", "method": {"name": "r²SCAN+U (U = 2.3 eV on Co), with Löwdin's projections of the states", "program": "our DFT code", "known_error": "In our tests on eleven compounds of Cr to Ni, VASP's U, which acts on other orbitals than our DFT code's, gave the d states 1 to 9 points more of the valence edge, in one made the lowest empty state another band's, and moved the d states' centre up by up to 0.4 eV and the anion's p down by up to 0.6 in the five where those were compared, while another choice of orbitals often changes a share by 10 to 60% of itself."}, "notes": ["Our DFT code projects the states on free atoms' orbitals, made orthogonal by Löwdin's method, and our own script averages over energy, so counts and shares are approximate.", "A shell's centre is the mean energy of the middle 80% of its filled states, over all its element's atoms, and its marks are the means around their 10% and 90% points. Its count includes its share of the bonds, so a formally empty shell has one too.", "What a shell has below the lowest energy that is counted, as in the 2s bands of N, O and F, is left out, so its count can be short.", "Energies are from the valence-band top, and states are counted down to −12 eV. A shell may have gaps between its marks, so its centre is a mean and needn't be a level. Weight in a distant band can pull a mark far out, and the centre too.", "The U lowers the filled states of the shell that it acts on and raises the empty ones, so these figures depend on its size.", "The shares of the highest filled and the lowest empty state are means over any states that are degenerate with them. Those within 0.3 eV can differ, since a flatter band nearby can outweigh that state.", "The rest of the states lies in shells that aren't named, such as most elements' outer s, or in no orbital, as between the atoms. Most metals' empty p shells aren't projected on, so their neighbours' counts and shares take in part of that weight.", "The remaining notes are on the crystal's structure and ground state.", "r²SCAN+U can choose the wrong magnetic order, or give one to a crystal that really has none."], "caution": "The crystal's structure or ground state is in some doubt; see the notes after the results.", "values": {"filled_shells": {"Co 3d": {"electrons_per_atom": 7.0, "centre_eV": -2.62, "lower_mark_eV": -5.5, "upper_mark_eV": -0.5}, "P 3p": {"electrons_per_atom": 1.1, "centre_eV": -5.79, "lower_mark_eV": -10.0, "upper_mark_eV": -1.9}, "O 2p": {"electrons_per_atom": 5.0, "centre_eV": -3.24, "lower_mark_eV": -7.3, "upper_mark_eV": -0.7}}, "shares_within_0.3_eV_of_the_valence_band_top_percent": {"O 2p": 76, "Co 3d": 22, "P 3p": 1, "the rest": 2}, "shares_within_0.3_eV_of_the_conduction_band_bottom_percent": {"O 2p": 73, "Co 3d": 24, "P 3p": 1, "the rest": 2}, "shares_of_the_highest_filled_state_percent": {"O 2p": 76, "Co 3d": 23, "P 3p": 1, "the rest": 1}, "shares_of_the_lowest_empty_state_percent": {"O 2p": 72, "Co 3d": 24, "P 3p": 1, "the rest": 2}, "other_spins_edge_below_the_valence_band_top_eV": 0.02, "other_spins_edge_above_the_conduction_band_bottom_eV": 2.42, "top_and_bottom_have_opposite_spins": true}, "structure": {"cell": {"a": 4.845, "b": 6.545, "c": 18.322, "beta": 91.15}, "sites": [["Co", "4g", 0.2388, 0.1794, 0.4072], ["P", "2e", 0, 0.247, 0.25], ["P", "4g", 0.2532, 0.1289, 0.5747], ["P", "4g", 0.2734, 0.4521, 0.1307], ["O", "4g", 0.0489, 0.0545, 0.9357], ["O", "4g", 0.0775, 0.3471, 0.0791], ["O", "4g", 0.1409, 0.1227, 0.3079], ["O", "4g", 0.2111, 0.4002, 0.2138], ["O", "4g", 0.2225, 0.3099, 0.6332], ["O", "4g", 0.3507, 0.2243, 0.5048], ["O", "4g", 0.4228, 0.4219, 0.3802], ["O", "4g", 0.4395, 0.0232, 0.1119]], "relaxed_in": "r²SCAN+U (U = 2.3 eV on Co)", "starting_structure": "a calculated one from the Materials Project"}, "ground_state": {"method": "r²SCAN+U", "program": "our DFT code", "energy_above_hull_meV_per_atom": 58, "magnetic_order": "ferromagnetic", "kind_of_order_is_decided_in_this_method": false}, "notes_on_the_results": {"notes": ["The remaining notes are on the crystal's structure and ground state.", "The magnetic order is undecided, since the lowest states are too close to rank with confidence.", "The gap depends on the order: in r²SCAN+U and on the same k-points, another state, with opposed spins and no net moment, has a gap that is 0.06 eV wider.", "Where a spin is spread over several atoms, as here, the gap in r²SCAN+U was mostly from a tenth to nearly all of HSE06's in our tests."]}, "run_times": {"this_property": ["Our DFT code, r²SCAN+U single point with density of states (46 atoms, 90 k-points, 324-point k-mesh for the density of states, spin-polarised): 8.6 min on 16 vCPUs (AMD EPYC)."]}}